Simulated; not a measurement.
{"material": "amorphous B₀.₉Hf₀.₁O₁.₅₅ on GaN", "family": "amorphous insulators on GaN and silicon carbide", "design": {"channel": "GaN", "host": "B", "guest": "Hf", "share": 0.1, "nitrogen": 0}, "what": "one cell of amorphous B₀.₉Hf₀.₁O₁.₅₅", "formula": "Hf5B44O76", "method": "Quenched from the melt with the learned potential PET-MAD, which also gave the vibrations, and relaxed with its cell in r²SCAN (our DFT code). The gap with vibrations is from one snapshot, so its difference from the gap at rest is noisy. A gap is at Γ. It passes over one filled level for every 20 anions, and up to as many empty ones that are spread over fewer than ten atoms. The optical permittivity is from r²SCAN in VASP.", "check_against_measurements": {"summary": "Barriers for holes were compared with 18 photoemission values from three groups, mostly of simple oxides on GaN. A change of insulator within one group's values was 0.63 eV off, against 1.03 eV for predicting no change, but among the metal oxides alone it was hardly better than predicting no change. Barriers for electrons failed the same check (1.6 eV off, no better than no change), and oxynitrides, the interface's own dipole and the other properties are unchecked.", "properties": {"barrier for holes": {"bar": "missed, with an error in a change of 0.63 eV, where 0.5 was allowed and predicting no change gives 1.03", "least_change_taken_as_resolved": "0.65 eV"}}, "failed": {"barrier for electrons": "an error in a change of 1.63 eV, against a bar of 0.50 and 1.60 for predicting no change"}}, "caveats": ["The hybrid's gaps of these glasses can miss those of real films by about 2 eV either way. Silica's is 9.9 eV against a measured 8.9 (Afanas'ev and Stesmans, 2000), and MgO's barriers on GaN are 2.3 eV for holes and 0.1 for electrons, against a measured 1.2 and 2.8 (Supardan and colleagues, 2019)."], "caution": "Some of these results are doubtful; see the notes after them.", "quench_ps": 13.8, "partly_crystallised": false, "density_g_cm3": 2.263, "optical_permittivity_zz": 2.031, "gap_ev": {"r2scan": 6.155, "hse06": 7.256, "dielectric_dependent_pbe0": 10.275, "dielectric_dependent_pbe0_with_vibrations": 9.733}, "cations": {"B": {"anions_around": 3.023, "median_bond_angstrom": 1.366}, "Hf": {"anions_around": 5.8, "median_bond_angstrom": 2.061}}, "largest_force_left_ev_angstrom": 0.148, "structure_from_learned_potential": {"lattice_angstrom": [[12.295, 0.0, 0.0], [0.0, 12.295, 0.0], [0.0, 0.0, 12.295]], "sites_fractional": [["O", 0.1754, 0.3552, 0.3821], ["O", 0.001, 0.7642, 0.1498], ["O", 0.1421, 0.3803, 0.0212], ["O", 0.7932, 0.0057, 0.3157], ["B", 0.9737, 0.1775, 0.3251], ["O", 0.655, 0.4322, 0.2607], ["B", 0.5142, 0.2406, 0.5509], ["O", 0.3089, 0.3144, 0.7125], ["B", 0.2635, 0.6264, 0.6174], ["O", 0.4456, 0.0929, 0.1888], ["O", 0.5241, 0.6574, 0.5357], ["O", 0.747, 0.5314, 0.9277], ["B", 0.2004, 0.0431, 0.6291], ["O", 0.7866, 0.7127, 0.8861], ["B", 0.7092, 0.1431, 0.7883], ["O", 0.4551, 0.206, 0.6386], ["B", 0.4643, 0.7153, 0.4591], ["B", 0.2177, 0.7997, 0.6856], ["B", 0.8418, 0.7908, 0.8294], ["B", 0.5032, 0.9187, 0.8645], ["B", 0.6136, 0.6898, 0.5928], ["Hf", 0.0603, 0.2929, 0.484], ["B", 0.8531, 0.3368, 0.2975], ["B", 0.1462, 0.3852, 0.9115], ["O", 0.0969, 0.0317, 0.6659], ["B", 0.2763, 0.1188, 0.0093], ["B", 0.2442, 0.8384, 0.1269], ["O", 0.2858, 0.8632, 0.7452], ["B", 0.9196, 0.8228, 0.1998], ["O", 0.3503, 0.4745, 0.375], ["O", 0.4754, 0.3114, 0.4778], ["B", 0.3798, 0.9351, 0.0217], ["O", 0.9836, 0.6529, 0.4169], ["O", 0.4401, 0.9704, 0.7885], ["O", 0.182, 0.7677, 0.0618], ["O", 0.324, 0.1518, 0.4087], ["B", 0.8815, 0.0143, 0.2527], ["B", 0.391, 0.1877, 0.1657], ["O", 0.6064, 0.8848, 0.8395], ["O", 0.0449, 0.124, 0.8255], ["O", 0.6752, 0.9664, 0.5286], ["O", 0.843, 0.7683, 0.2566], ["B", 0.7676, 0.438, 0.9842], ["B", 0.3988, 0.2497, 0.7222], ["O", 0.5839, 0.1414, 0.3201], ["O", 0.0381, 0.154, 0.4109], ["O", 0.373, 0.9644, 0.4514], ["O", 0.1769, 0.4797, 0.8618], ["O", 0.1176, 0.2955, 0.8534], ["O", 0.8588, 0.4313, 0.0501], ["O", 0.0282, 0.9328, 0.8151], ["B", 0.7311, 0.4881, 0.3201], ["B", 0.0284, 0.8315, 0.7686], ["O", 0.6994, 0.3527, 0.9718], ["O", 0.8113, 0.1861, 0.4688], ["O", 0.3834, 0.6617, 0.4072], ["O", 0.9161, 0.3483, 0.5717], ["O", 0.3165, 0.1899, 0.0828], ["O", 0.1171, 0.5394, 0.3361], ["Hf", 0.76, 0.2631, 0.5986], ["O", 0.436, 0.2394, 0.8269], ["B", 0.3427, 0.5622, 0.4388], ["B", 0.5126, 0.0712, 0.2752], ["Hf", 0.6982, 0.0824, 0.4201], ["O", 0.4686, 0.8977, 0.9678], ["B", 0.3075, 0.0555, 0.4579], ["O", 0.7156, 0.5872, 0.3618], ["O", 0.3992, 0.2783, 0.2281], ["B", 0.0395, 0.5611, 0.4113], ["O", 0.7928, 0.1652, 0.7201], ["O", 0.3441, 0.8777, 0.1103], ["O", 0.2882, 0.0509, 0.7019], ["O", 0.9222, 0.933, 0.1885], ["O", 0.6264, 0.2198, 0.7898], ["O", 0.1725, 0.4148, 0.2016], ["O", 0.6165, 0.2909, 0.1362], ["Hf", 0.3542, 0.3104, 0.3743], ["O", 0.3231, 0.0218, 0.9829], ["B", 0.0586, 0.0291, 0.7707], ["B", 0.1161, 0.1871, 0.8813], ["B", 0.6946, 0.8595, 0.5445], ["B", 0.1569, 0.4394, 0.3074], ["O", 0.5559, 0.2247, 0.971], ["O", 0.2618, 0.7363, 0.6032], ["O", 0.1667, 0.2536, 0.5936], ["B", 0.5401, 0.2258, 0.8607], ["B", 0.7389, 0.5191, 0.602], ["O", 0.0154, 0.4733, 0.4827], ["B", 0.1916, 0.4976, 0.7533], ["O", 0.1569, 0.4234, 0.6764], ["O", 0.705, 0.4171, 0.6162], ["B", 0.8175, 0.6184, 0.933], ["O", 0.8337, 0.4398, 0.3357], ["O", 0.9419, 0.7647, 0.7879], ["O", 0.9141, 0.6066, 0.9893], ["B", 0.3382, 0.9615, 0.7461], ["B", 0.1133, 0.4374, 0.1102], ["O", 0.2902, 0.5532, 0.5391], ["B", 0.6264, 0.2889, 0.0266], ["O", 0.1694, 0.8605, 0.2096], ["O", 0.6984, 0.0514, 0.8485], ["B", 0.9197, 0.4556, 0.5412], ["O", 0.6315, 0.7977, 0.6133], ["O", 0.6875, 0.6133, 0.6265], ["Hf", 0.8301, 0.6957, 0.3953], ["O", 0.9532, 0.2929, 0.3208], ["B", 0.4568, 0.9165, 0.397], ["O", 0.7978, 0.8907, 0.8115], ["O", 0.0254, 0.5056, 0.1119], ["O", 0.8458, 0.5356, 0.5575], ["B", 0.6804, 0.334, 0.2139], ["O", 0.9384, 0.1117, 0.2467], ["O", 0.7759, 0.2815, 0.2415], ["B", 0.1052, 0.7937, 0.1417], ["B", 0.7006, 0.9406, 0.8326], ["O", 0.2164, 0.0408, 0.5216], ["O", 0.4946, 0.8171, 0.4294], ["O", 0.6186, 0.1991, 0.5413], ["B", 0.2117, 0.3275, 0.6625], ["O", 0.1821, 0.144, 0.9571], ["O", 0.7783, 0.8067, 0.4914], ["O", 0.2367, 0.5922, 0.7212], ["O", 0.5144, 0.9654, 0.3157], ["O", 0.1089, 0.7909, 0.7041], ["B", 0.9344, 0.5154, 0.0495]]}, "structure_after_r2scan": {"lattice_angstrom": [[12.502, 1.064, -0.398], [1.064, 11.762, 0.185], [-0.398, 0.185, 13.013]], "sites_fractional": [["O", 0.133, 0.3356, 0.4016], ["O", 0.0296, 0.7786, 0.1059], ["O", 0.1856, 0.4386, 0.0726], ["O", 0.8277, 0.9313, 0.342], ["B", 0.913, 0.1438, 0.4052], ["O", 0.6666, 0.4831, 0.1993], ["B", 0.5119, 0.211, 0.5245], ["O", 0.3169, 0.2737, 0.6494], ["B", 0.2969, 0.5965, 0.6686], ["O", 0.4327, 0.0756, 0.1967], ["O", 0.4744, 0.6367, 0.5016], ["O", 0.765, 0.5807, 0.9214], ["B", 0.2379, 0.0636, 0.6258], ["O", 0.8516, 0.7352, 0.8923], ["B", 0.6909, 0.1681, 0.7761], ["O", 0.5057, 0.2384, 0.627], ["B", 0.3859, 0.6893, 0.4377], ["B", 0.26, 0.7931, 0.7236], ["B", 0.8949, 0.8237, 0.8544], ["B", 0.5459, 0.8917, 0.8568], ["B", 0.5563, 0.6827, 0.5467], ["Hf", 0.0482, 0.2614, 0.5062], ["B", 0.8306, 0.341, 0.3153], ["B", 0.1986, 0.4004, 0.9754], ["O", 0.1572, 0.0626, 0.6896], ["B", 0.3476, 0.127, 0.9889], ["B", 0.2582, 0.841, 0.0644], ["O", 0.3293, 0.8602, 0.7632], ["B", 0.9591, 0.8155, 0.1808], ["O", 0.3096, 0.4369, 0.4282], ["O", 0.4281, 0.2092, 0.457], ["B", 0.4221, 0.9159, 0.9889], ["O", 0.9056, 0.6509, 0.437], ["O", 0.4886, 0.9434, 0.7701], ["O", 0.1731, 0.8215, 0.9948], ["O", 0.2544, 0.137, 0.3558], ["B", 0.9043, 0.9805, 0.29], ["B", 0.3883, 0.1858, 0.1649], ["O", 0.6557, 0.8824, 0.8653], ["O", 0.0961, 0.172, 0.8324], ["O", 0.6329, 0.97, 0.5475], ["O", 0.8911, 0.7493, 0.2165], ["B", 0.7538, 0.4852, 0.9781], ["B", 0.4209, 0.2696, 0.6878], ["O", 0.5926, 0.0572, 0.3072], ["O", 0.001, 0.117, 0.48], ["O", 0.3022, 0.9525, 0.4427], ["O", 0.2591, 0.4591, 0.9171], ["O", 0.1456, 0.3143, 0.9421], ["O", 0.836, 0.4358, 0.05], ["O", 0.0684, 0.9806, 0.8202], ["B", 0.7299, 0.5315, 0.2695], ["B", 0.0773, 0.8656, 0.8025], ["O", 0.6626, 0.4406, 0.9603], ["O", 0.8092, 0.1374, 0.4548], ["O", 0.2987, 0.6367, 0.4336], ["O", 0.894, 0.3181, 0.5786], ["O", 0.345, 0.2048, 0.0641], ["O", 0.035, 0.526, 0.3507], ["Hf", 0.747, 0.247, 0.568], ["O", 0.4412, 0.2951, 0.789], ["B", 0.3029, 0.5309, 0.4839], ["B", 0.4926, 0.0306, 0.2837], ["Hf", 0.6979, 0.028, 0.423], ["O", 0.4954, 0.847, 0.9356], ["B", 0.2577, 0.0665, 0.4377], ["O", 0.7144, 0.6446, 0.2849], ["O", 0.3766, 0.2738, 0.2298], ["B", 0.9688, 0.5478, 0.4305], ["O", 0.7597, 0.1649, 0.6986], ["O", 0.3529, 0.8715, 0.0494], ["O", 0.3436, 0.0193, 0.6527], ["O", 0.9607, 0.9243, 0.2142], ["O", 0.6352, 0.2723, 0.8017], ["O", 0.1616, 0.4163, 0.2471], ["O", 0.6347, 0.3215, 0.1051], ["Hf", 0.3086, 0.2872, 0.3611], ["O", 0.4251, 0.0308, 0.9871], ["B", 0.1109, 0.0698, 0.7819], ["B", 0.1708, 0.2132, 0.8942], ["B", 0.6248, 0.8646, 0.5127], ["B", 0.1046, 0.428, 0.3349], ["O", 0.5337, 0.3194, 0.9469], ["O", 0.2962, 0.7116, 0.6537], ["O", 0.127, 0.3, 0.6296], ["B", 0.5376, 0.2953, 0.8454], ["B", 0.7062, 0.5117, 0.5879], ["O", 0.9736, 0.4577, 0.5043], ["B", 0.2584, 0.4688, 0.8124], ["O", 0.2035, 0.4008, 0.755], ["O", 0.6755, 0.4099, 0.567], ["B", 0.8554, 0.6311, 0.9366], ["O", 0.8143, 0.4587, 0.3265], ["O", 1.0, 0.8055, 0.8315], ["O", 0.9425, 0.5744, 0.9991], ["B", 0.3869, 0.9395, 0.7293], ["B", 0.1175, 0.4308, 0.1464], ["O", 0.2973, 0.5222, 0.59], ["B", 0.6117, 0.3608, 0.0055], ["O", 0.2122, 0.823, 0.1577], ["O", 0.6724, 0.0729, 0.8282], ["B", 0.8909, 0.4342, 0.5641], ["O", 0.554, 0.7992, 0.5458], ["O", 0.6416, 0.6144, 0.5991], ["Hf", 0.8056, 0.7516, 0.3401], ["O", 0.9097, 0.2742, 0.3768], ["B", 0.3823, 0.8971, 0.3856], ["O", 0.8293, 0.9287, 0.8344], ["O", 0.0085, 0.432, 0.1317], ["O", 0.8159, 0.5185, 0.5954], ["B", 0.6885, 0.367, 0.1831], ["O", 0.9243, 0.0843, 0.3129], ["O", 0.7632, 0.2949, 0.2478], ["B", 0.1265, 0.8053, 0.089], ["B", 0.7197, 0.9596, 0.8402], ["O", 0.2099, 0.1121, 0.527], ["O", 0.3927, 0.782, 0.3769], ["O", 0.6179, 0.1883, 0.4934], ["B", 0.2166, 0.3271, 0.6773], ["O", 0.2706, 0.1424, 0.9081], ["O", 0.6904, 0.8369, 0.4302], ["O", 0.3011, 0.556, 0.7692], ["O", 0.4581, 0.9515, 0.3453], ["O", 0.1568, 0.8021, 0.7504], ["B", 0.9305, 0.4807, 0.0587]]}, "notes_on_the_results": {"known_limit": "Against 12 measured cases on GaN and SiC, ten of this method's conduction edges were within about 0.8 eV, as often high as low. MgO's was about 3 eV too low, and that of an oxide of Al and Ti 1.5 eV too high. So a change in the barrier for electrons between insulators was no better than predicting none. "}, "run_times": ["r²SCAN and HSE06 on the channel's crystal in our DFT code (4 atoms): 11 s on 16 vCPUs (Intel Xeon).", "melt, quench and vibrations of the glass with PET-MAD, 6 runs (125 atoms): 3,006 to 3,530 s each on 4 vCPUs (AMD EPYC, Intel Xeon).", "r²SCAN relaxation of the glass in our DFT code, 6 runs (125 atoms): 363 to 659 s each on 16 vCPUs (AMD EPYC).", "levels of the glass in our DFT code, once with HSE06 and twice with dielectric-dependent PBE0, 6 runs (125 atoms): 236 to 703 s each on 16 vCPUs (AMD EPYC, Intel Xeon).", "melt and quench of the insulator on the channel with PET-MAD, 10 runs (307 atoms): 1,235 to 3,859 s each on 16 vCPUs (AMD EPYC).", "r²SCAN relaxation of the stack in our DFT code, 10 runs (397 atoms): 432 to 1,212 s each on 16 vCPUs (AMD EPYC, Intel Xeon)."]}